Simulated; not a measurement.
{"formula": "C12H14I2N2", "space_group": "P2_1/c", "property": "electric field gradients and quadrupole couplings", "method": {"name": "r²SCAN+rVV10", "program": "dft", "known_error": "In our tests on 74 crystals, 83 quadrupole couplings of various elements lay typically 10% from the measured ones, and within 25% four times in five, though small ones can be far off."}, "notes": ["The gradients are for atoms at rest. Vzz is the tensor's principal value of largest size. A coupling is the size of eQVzz/h, for the isotope's tabulated quadrupole moment Q (Stone, IAEA, INDC(NDS)-0833, 2021). A site's number counts its element's sites in the structure's order.", "Spin–orbit coupling is left out, which can move the gradients at and beside I. In our tests it moved some heavy elements' by next to nothing, and Bi's in Bi₂Se₃ by over half.", "Our tests had no ²H, and no ¹⁴N in a molecule. Where water or a CH₃, NH₃ or NH₄ group turns, a measured coupling is an average, and can be far smaller.", "The remaining notes are on the crystal's structure and ground state.", "With spin–orbit coupling a gap in r²SCAN+rVV10 is usually too narrow, so it needn't be nearer the real one than the gap without."], "caution": "The crystal's structure or ground state is in some doubt; see the notes after the results.", "values": {"sites": {"C1": {"Vzz_1e21_V_per_m2": -3.42, "asymmetry": 0.56}, "C2": {"Vzz_1e21_V_per_m2": -3.51, "asymmetry": 0.66}, "C3": {"Vzz_1e21_V_per_m2": 4.35, "asymmetry": 0.1}, "C4": {"Vzz_1e21_V_per_m2": 3.23, "asymmetry": 0.25}, "C5": {"Vzz_1e21_V_per_m2": 3.31, "asymmetry": 0.27}, "C6": {"Vzz_1e21_V_per_m2": 3.3, "asymmetry": 0.32}, "H1": {"Vzz_1e21_V_per_m2": 2.57, "asymmetry": 0.1, "isotope": "2H", "quadrupole_coupling_size_MHz": 0.178, "highest_NQR_line_MHz": 0.137}, "H2": {"Vzz_1e21_V_per_m2": 2.74, "asymmetry": 0.11, "isotope": "2H", "quadrupole_coupling_size_MHz": 0.19, "highest_NQR_line_MHz": 0.148}, "H3": {"Vzz_1e21_V_per_m2": 2.69, "asymmetry": 0.06, "isotope": "2H", "quadrupole_coupling_size_MHz": 0.186, "highest_NQR_line_MHz": 0.142}, "H4": {"Vzz_1e21_V_per_m2": 2.65, "asymmetry": 0.09, "isotope": "2H", "quadrupole_coupling_size_MHz": 0.183, "highest_NQR_line_MHz": 0.142}, "H5": {"Vzz_1e21_V_per_m2": 2.63, "asymmetry": 0.08, "isotope": "2H", "quadrupole_coupling_size_MHz": 0.182, "highest_NQR_line_MHz": 0.14}, "H6": {"Vzz_1e21_V_per_m2": 2.74, "asymmetry": 0.1, "isotope": "2H", "quadrupole_coupling_size_MHz": 0.189, "highest_NQR_line_MHz": 0.147}, "H7": {"Vzz_1e21_V_per_m2": 2.73, "asymmetry": 0.09, "isotope": "2H", "quadrupole_coupling_size_MHz": 0.189, "highest_NQR_line_MHz": 0.146}, "N": {"Vzz_1e21_V_per_m2": -1.75, "asymmetry": 0.1, "isotope": "14N", "quadrupole_coupling_size_MHz": 0.863, "highest_NQR_line_MHz": 0.67}, "I": {"Vzz_1e21_V_per_m2": -2.99, "asymmetry": 0.42, "Vzz_axis": "at 62° to the line to its nearest atom, an H", "isotope": "127I", "quadrupole_coupling_size_MHz": 49.7, "highest_NQR_line_MHz": 14.4}}}, "structure": {"cell": {"a": 6.159, "b": 7.868, "c": 14.256, "beta": 96.15}, "sites": [["C", "4e", 0.0899, 0.2069, 0.0288], ["C", "4e", 0.1355, 0.1703, 0.8692], ["C", "4e", 0.1724, 0.6635, 0.0908], ["C", "4e", 0.2777, 0.1169, 0.0555], ["C", "4e", 0.321, 0.0749, 0.8922], ["C", "4e", 0.399, 0.0481, 0.9868], ["H", "4e", -0.012, 0.2394, 0.579], ["H", "4e", 0.0685, 0.1954, 0.7973], ["H", "4e", 0.1185, 0.547, 0.1229], ["H", "4e", 0.2549, 0.6348, 0.0289], ["H", "4e", 0.2792, 0.732, 0.144], ["H", "4e", 0.3246, 0.1009, 0.1304], ["H", "4e", 0.4039, 0.0267, 0.8344], ["N", "4e", 0.0218, 0.2327, 0.937], ["I", "4e", 0.3317, 0.5772, 0.8229]], "relaxed_in": "r²SCAN+rVV10", "starting_structure": "a measured one from the Crystallography Open Database"}, "ground_state": {"method": "r²SCAN+rVV10", "program": "dft", "energy_above_hull_meV_per_atom": 192, "magnetic_order": "none"}, "notes_on_the_results": {"notes": ["By Löwdin's projections, I's p orbital along the axis of Vzz holds 1.91 electrons, and the two across it 1.89 each on average. These counts move charge from anions to cations, so they compare only between sites with like neighbours, and to about 0.03 electron. In our tests an imbalance of under 0.2 electron followed the gradient poorly.", "The remaining notes are on the crystal's structure and ground state.", "In our tests on crystals of molecules, so narrow a gap in r²SCAN+rVV10 was typically 25 to 40% narrower than HSE06's, which may itself be too narrow."]}, "run_times": {"this_property": ["r²SCAN+rVV10 single point with electric field gradients (60 atoms, 60 k-points): 16 s on 16 vCPUs (AMD EPYC).", "r²SCAN+rVV10 single point (60 atoms, 60 k-points): 28 s on 16 vCPUs (AMD EPYC).", "Together these used 12 vCPU-minutes."]}}